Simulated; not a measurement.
{"formula": "Ni12CuSb3", "space_group": "P4/mmm", "property": "orbital make-up of the electronic states", "method": {"name": "r²SCAN, with Löwdin's projections of the states", "program": "our DFT code", "known_error": "In our tests on 61 crystals, our DFT code and VASP agreed within 0.05 eV on a centre and 1 point on a share nine times in ten, but another choice of orbitals often changes a share by 10 to 60% of itself, and typically moves a centre by 0.1 eV, or by 0.3 for an early metal's d and 0.7 for a metal's p."}, "notes": ["Our DFT code projects the states on free atoms' orbitals, made orthogonal by Löwdin's method, and our own script averages over energy, so counts and shares are approximate.", "A shell's centre is the mean energy of the middle 80% of its filled states, over all its element's atoms, and its marks are the means around their 10% and 90% points. Its count includes its share of the bonds, so a formally empty shell has one too.", "Energies are from the Fermi level, and states are counted down to −12 eV, or −17 for Sb 5s and Sb 5p. A shell may have gaps between its marks, so its centre is a mean and needn't be a level. Weight in a distant band can pull a mark far out, and the centre too.", "Densities of states are of both spins, and are converged to about 5%, except beside narrow peaks and in dips. Those at the Fermi level are averaged over about 0.1 eV, so beside a steep edge they take in its tail.", "The rest of the states lies in shells that aren't named, such as most elements' outer s, or in no orbital, as between the atoms. Most metals' empty p shells aren't projected on, so their neighbours' counts and shares take in part of that weight.", "These states are calculated without spin–orbit coupling, which would split Sb 5p.", "The remaining notes are on the crystal's structure and ground state.", "r²SCAN can give a metal moments that are too large, or that the real one lacks, and can choose the wrong order."], "caution": "The crystal's structure or ground state is in some doubt; see the notes after the results.", "values": {"filled_shells": {"Ni 3d": {"electrons_per_atom": 8.9, "centre_eV": -2.0, "lower_mark_eV": -3.9, "upper_mark_eV": -0.7}, "Cu 3d": {"electrons_per_atom": 9.7, "centre_eV": -2.83, "lower_mark_eV": -4.2, "upper_mark_eV": -1.0}, "Sb 5s": {"electrons_per_atom": 1.6, "centre_eV": -11.03, "lower_mark_eV": -12.7, "upper_mark_eV": -4.5}, "Sb 5p": {"electrons_per_atom": 3.5, "centre_eV": -5.46, "lower_mark_eV": -7.6, "upper_mark_eV": -2.6}}, "states_at_the_fermi_level_per_eV_per_atom": 0.4, "mean_states_per_eV_per_atom_in_ranges_from_the_fermi_level": {"−1.5 to 0 eV": 1.91, "−0.3 to 0 eV": 0.49, "0 to 0.3 eV": 0.71, "0 to 1.5 eV": 0.48}, "shares_at_the_fermi_level_percent": {"Ni 3d": 81, "Sb 5p": 9, "Cu 3d": 2, "Sb 5s": 1, "the rest": 7}, "states_at_the_fermi_level_per_eV_per_atom_of_its_element": {"Ni 3d": 0.43, "Cu 3d": 0.15, "Sb 5s": 0.017, "Sb 5p": 0.19}}, "structure": {"cell": {"a": 3.672, "c": 14.361}, "sites": [["Ni", "1a", 0, 0, 0], ["Ni", "1b", 0, 0, 0.5], ["Ni", "2g", 0, 0, 0.2476], ["Ni", "4i", 0, 0.5, 0.1138], ["Ni", "4i", 0, 0.5, 0.3718], ["Cu", "1c", 0.5, 0.5, 0], ["Sb", "1d", 0.5, 0.5, 0.5], ["Sb", "2h", 0.5, 0.5, 0.2383]], "relaxed_in": "r²SCAN", "starting_structure": "a calculated one from the Alexandria database"}, "ground_state": {"method": "r²SCAN", "program": "our DFT code", "energy_above_hull_meV_per_atom": 34, "magnetic_order": "ferromagnetic", "kind_of_order_is_decided_in_this_method": false}, "notes_on_the_results": {"notes": ["Within 1.5 eV of the Fermi level the density of states, per eV and atom and averaged over about 0.1 eV, is highest (3.58) at −1.45 eV. It stays above half of that from −1.78 to −0.83 eV, which reaches beyond those 1.5 eV. Within 1.5 eV of the Fermi level it is lowest (0.28) at the upper end of that range.", "The remaining notes are on the crystal's structure and ground state.", "The magnetic order is undecided, since the lowest states are too close to rank with confidence."]}, "run_times": {"this_property": ["Our DFT code, r²SCAN single point with density of states (16 atoms, 300 k-points, 1,620-point k-mesh for the density of states, spin-polarised): 2.8 min on 16 vCPUs (Intel Xeon)."]}}